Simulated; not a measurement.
{"formula": "C12H11ClN4O4", "space_group": "P-1", "property": "relaxed structure and formation energy", "method": {"name": "r²SCAN+rVV10", "program": "dft", "known_error": "On molecular and organic crystals with hydrogen in our tests, none with a Hubbard U, it put 14 formation energies 0.1 eV per atom below their measured enthalpies, and made volumes 5% too small, on average. Its competing phases and elements may have used any of our builds. Put on one zero, their energies agreed within 0.13 meV per atom in nine of ten, but about one magnetic run in fifty ended in another state."}, "notes": ["The hull is built from a list of measured and predicted phases of these elements, in the same method. Most of those were relaxed by a learned potential and then loosely by DFT, which in a few left the potential's cell as it was.", "The formation energy leaves out zero-point energy, which matters with so much hydrogen, and in our tests those of compounds rich in N–H bonds lay 0.06 to 0.19 eV per atom below their measured enthalpies.", "The cohesive energy is relative to free atoms, and not to free molecules.", "An organic compound can lie far above the hull and still keep, since its bonds change only over high barriers.", "The groups are judged by their atoms' distances, and leave out bonds to metals.", "A label such as C1 counts that element's sites, in the structure's order.", "The formation energy is relative to graphite, H₂ molecules, O₂ molecules, N₂ molecules and Cl₂ molecules.", "Our list of phases has no other structure of this formula, so none was compared."], "caution": "Some of these results are doubtful; see the notes after them.", "values": {"formation_energy_eV_per_atom": -0.233, "energy_above_hull_meV_per_atom": 309, "cohesive_energy_eV_per_atom": 4.92, "band_gap_eV": 1.95, "gap_is_direct": false, "least_direct_gap_eV": 1.98, "density_g_per_cm3": 1.65, "volume_Å3_per_atom": 9.8, "magnetic_order": "none", "covalent_groups_of_non_metals_per_formula_unit": {"C7H5NO4": 1, "C5H6ClN3": 1}, "dimensions_of_bonding": 0, "is_polar": false, "nearest_neighbours_Å": {"H–N": 1.02, "H–O": 1.05, "C–H": 1.08, "O–N": 1.22, "C–O": 1.23, "C–N": 1.31, "C–C": 1.38, "C–Cl": 1.73}, "neighbours": {"C1": "2 O at 1.23 and 1.31 Å (125° apart) and 1 C at 1.49 Å", "C2, C3, C5, C11 and C12": "1 H at 1.08 Å and 2 C at 1.38 to 1.40 Å (C–C–C 116 to 120°)", "C4 and C9": "1 N at 1.34 to 1.46 Å and 2 C at 1.39 to 1.49 Å", "C6": "3 C (2 at 1.40 and 1 at 1.49 Å)", "C7": "1 N at 1.31 Å, 1 C at 1.39 Å (N–C–C 125°) and 1 Cl at 1.73 Å", "C8": "3 N (1 at 1.34 and 2 at 1.35 Å)", "C10": "3 H at 1.09 Å and 1 C at 1.49 Å", "H1, H3, H4, H5, H7, H8, H9 and H11": "1 C at 1.08 to 1.09 Å", "H2": "1 O at 1.05 Å, facing 1 N at 1.56 Å (O–H···N 170°)", "H6": "1 N at 1.02 Å, facing 1 O at 2.02 Å (N–H···O 162°)", "H10": "1 N at 1.02 Å, facing 1 N at 2.03 Å (N–H···N 170°)", "O1": "1 H at 1.05 Å and 1 C at 1.31 Å", "O2": "1 C at 1.23 Å", "O3 and O4": "1 N at 1.22 to 1.23 Å", "N1 and N2": "2 C at 1.31 to 1.35 Å (116 to 118° apart)", "N3": "2 H at 1.02 Å (122° apart) and 1 C at 1.34 Å", "N4": "2 O at 1.22 and 1.23 Å (124° apart) and 1 C at 1.46 Å", "Cl": "1 C at 1.73 Å"}, "lowest_mixture_of_other_formulas": [{"formula": "NH4HCO3", "space_group": "Pccn", "share_of_atoms": 0.391, "formation_energy_eV_per_atom": -0.965, "structure_is_from": "the Materials Project"}, {"formula": "C", "share_of_atoms": 0.332}, {"formula": "NH4Cl", "space_group": "P-43m", "share_of_atoms": 0.188, "formation_energy_eV_per_atom": -0.706, "structure_is_from": "the Materials Project"}, {"formula": "N2", "space_group": "P4_2/mnm", "share_of_atoms": 0.047, "formation_energy_eV_per_atom": -0.047, "structure_is_from": "the Materials Project"}, {"formula": "NH4CH2O2N", "space_group": "Ibam", "share_of_atoms": 0.043, "formation_energy_eV_per_atom": -0.731, "structure_is_from": "the Materials Project"}], "energy_above_that_mixture_meV_per_atom": 309}, "structure": {"cell": {"a": 6.897, "b": 6.996, "c": 13.331, "alpha": 83.27, "beta": 79.15, "gamma": 86.91}, "sites": [["C", "2i", 0.0022, 0.0463, 0.2431], ["C", "2i", -0.0001, 0.1606, 0.5911], ["C", "2i", 0.0366, 0.3661, 0.8241], ["C", "2i", 0.0935, 0.2772, 0.9133], ["C", "2i", 0.0948, 0.7466, 0.4846], ["C", "2i", 0.1073, 0.9464, 0.3235], ["C", "2i", 0.1571, 0.5639, 0.1651], ["C", "2i", 0.2177, 0.6606, 0.9946], ["C", "2i", 0.2971, 0.7669, 0.4741], ["C", "2i", 0.2971, 0.1942, 0.9127], ["C", "2i", 0.3112, 0.9612, 0.3139], ["C", "2i", 0.4073, 0.8731, 0.3901], ["H", "2i", 0.0146, 0.6621, 0.5511], ["H", "2i", 0.0453, 0.1628, 0.0995], ["H", "2i", 0.1373, 0.3803, 0.7515], ["H", "2i", 0.1577, 0.1721, 0.5838], ["H", "2i", 0.2952, 0.0371, 0.9195], ["H", "2i", 0.2988, 0.7343, 0.8404], ["H", "2i", 0.3554, 0.2335, 0.9778], ["H", "2i", 0.3938, 0.0437, 0.2474], ["H", "2i", 0.3954, 0.2436, 0.8415], ["H", "2i", 0.4758, 0.5983, 0.9028], ["H", "2i", 0.4356, 0.1127, 0.6162], ["O", "2i", 0.1208, 0.095, 0.1556], ["O", "2i", 0.1771, 0.9218, 0.741], ["O", "2i", 0.3042, 0.5645, 0.6233], ["O", "2i", 0.4259, 0.2968, 0.4521], ["N", "2i", 0.0335, 0.7379, 0.9968], ["N", "2i", 0.2839, 0.5718, 0.0778], ["N", "2i", 0.3445, 0.6731, 0.9053], ["N", "2i", 0.3983, 0.6718, 0.5542], ["Cl", "2i", 0.2483, 0.46, 0.2719]], "relaxed_in": "r²SCAN+rVV10", "before_relaxation": {"source": "a measured one from the Crystallography Open Database", "space_group": "P-1", "cell": {"a": 6.98, "b": 7.347, "c": 13.713, "alpha": 80.29, "beta": 78.45, "gamma": 85.49}, "sites": [["C", "2i", 0.0007, 0.0479, 0.2465], ["C", "2i", 0.0009, 0.1576, 0.5894], ["C", "2i", 0.0347, 0.3572, 0.828], ["C", "2i", 0.0914, 0.2714, 0.9167], ["C", "2i", 0.0923, 0.7489, 0.4859], ["C", "2i", 0.1047, 0.9486, 0.3267], ["C", "2i", 0.1555, 0.5716, 0.1621], ["C", "2i", 0.2152, 0.6618, 0.9935], ["C", "2i", 0.2902, 0.768, 0.4756], ["C", "2i", 0.2951, 0.1849, 0.9169], ["C", "2i", 0.3046, 0.9632, 0.3182], ["C", "2i", 0.3988, 0.8732, 0.3936], ["H", "2i", 0.0231, 0.6752, 0.5417], ["H", "2i", 0.055, 0.1399, 0.1177], ["H", "2i", 0.1196, 0.366, 0.766], ["H", "2i", 0.135, 0.166, 0.5836], ["H", "2i", 0.2897, 0.0527, 0.9277], ["H", "2i", 0.3023, 0.7257, 0.8511], ["H", "2i", 0.3469, 0.2222, 0.9699], ["H", "2i", 0.3754, 0.0337, 0.2617], ["H", "2i", 0.378, 0.2248, 0.8532], ["H", "2i", 0.4564, 0.6239, 0.9028], ["H", "2i", 0.4676, 0.1166, 0.6111], ["O", "2i", 0.1189, 0.1039, 0.1619], ["O", "2i", 0.1762, 0.9282, 0.7401], ["O", "2i", 0.3011, 0.5634, 0.6224], ["O", "2i", 0.4396, 0.2991, 0.449], ["N", "2i", 0.0322, 0.7389, 0.9945], ["N", "2i", 0.282, 0.5752, 0.0762], ["N", "2i", 0.3394, 0.6716, 0.9054], ["N", "2i", 0.3915, 0.671, 0.5555], ["Cl", "2i", 0.2463, 0.4692, 0.2679]]}}, "measured": ["Measured at an unlisted temperature: a = 6.980 Å, b = 7.347 Å, c = 13.713 Å, α = 80.29°, β = 78.45° and γ = 85.49° (Ebenezer et al., Crystal Growth & Design, 2011; COD 4500949). The relaxed volume is 7.6% smaller. In the measured cell, the relaxed fractional coordinates put every atom but H within 0.12 Å of its measured place, and every H within 0.30 Å. A measured place of H is often rough, above all where it was found with X-rays, which hardly see H and put it too near the atom that it is bonded to."], "notes_on_the_results": {"notes": ["DFT reaches this structure both by itself and after a learned potential has taken the relaxation's first steps. No distortion of lower symmetry was looked for, except any that an order of spins or orbitals brings, so the crystal may be unstable against one.", "Its volume ends 8% smaller than in the measured structure from which it began. The calculation leaves out thermal and zero-point expansion.", "The strongest bonds, judged by their lengths, form separate C₇H₅O₄N and C₅H₆N₃Cl groups, and the shortest contact between those is H–N at 1.56 Å. Between atoms other than H it is O–N at 2.60 Å.", "No moments survive from a start with parallel spins.", "The band gap is indirect, from the zone-boundary point k = (0, 0.5, 0.5) to the zone-boundary point k = (0, 0, 0.5). The least direct gap lies at the zone-boundary point k = (0, 0, 0.5). Here k is in the reciprocal axes of the conventional cell.", "In our tests on crystals of molecules, so narrow a gap in r²SCAN+rVV10 was typically 25 to 40% narrower than HSE06's, which may itself be too narrow."]}, "run_times": {"relaxation_and_ground_state": ["The learned potential PET-MAD, first guess at the structure, which DFT may not use (64 atoms): 56 s on 4 vCPUs (AMD EPYC).", "r²SCAN+rVV10 single point, 2 runs (64 atoms, 18 k-points, spin-polarised): 13 to 14 s each on 16 vCPUs (AMD EPYC).", "r²SCAN+rVV10 relaxation, 5 runs (64 atoms): from 8 s (18 k-points, 2 steps) to 48 s (12 k-points, 13 steps) on 16 vCPUs, summing to 2.2 min.", "r²SCAN+rVV10 single point with band energies, 2 runs (64 atoms, 18 k-points): 18 s (bands at 73 k-points) and 41 s (bands at 31 k-points) on 16 vCPUs.", "Together these used 62 vCPU-minutes."]}}